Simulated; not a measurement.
{"formula": "Y2O3", "space_group": "Pnma", "property": "point defect", "of": {"defect": "Zr on Y's site", "site": ["Y", "4c", 0.2594, 0.25, 0.9492]}, "method": {"name": "HSE06 supercell at one k-point, with the atoms held where r²SCAN left them after a search in PBEsol, and corrected for its size", "program": "VASP 6.6.1, with our DFT code for the band gap and the permittivities, and pydefect 0.10.1 for the correction", "known_error": "Twenty donors' levels were 0.13 eV from measured ones on average, but the eight deeper than 0.1 eV were 0.3 off and the worst 1.2."}, "notes": ["Charges from +1 to −1 were calculated, in a supercell of 120 atoms whose images lie 11.6 Å apart. There, at one mean-value k-point, away from Γ, VASP relaxed eleven defect structures with PBEsol, and then, with r²SCAN, the best at each charge that the defect held. A relaxation stops, often at its first step in the second functional, once it is predicted to gain under 4 meV more in the first or 8 meV in the second, and that gain is counted. One that runs out of steps may have up to 50 meV left. The size correction (after Kumagai and Oba) uses a static permittivity of 20 to 31 by axis. Of two sites it is on the one that is lowest at a charge of +1, by 0.67 eV in PBEsol. Its other charges were started only there, and on another site its levels may differ.", "Only the nearest neighbours are listed, so longer bonds may be left out.", "The remaining notes are on the crystal's structure and ground state.", "The gap in r²SCAN is typically 20 to 30% too narrow, by our tests."], "caution": "Some of these results are doubtful; see the notes after them.", "structure": {"cell": {"a": 5.975, "b": 3.315, "c": 12.926}, "sites": [["Y", "4c", 0.1822, 0.25, 0.198], ["Y", "4c", 0.2594, 0.25, 0.9492], ["O", "4c", 0.0255, 0.25, 0.3916], ["O", "4c", 0.1287, 0.25, 0.7806], ["O", "4c", 0.3614, 0.25, 0.5631]], "relaxed_in": "r²SCAN", "starting_structure": "a calculated one from the Materials Cloud three-dimensional crystals database, as copied in the data set Massive Atomic Diversity"}, "values": {"host_band_gap_eV": 4.28, "stable_charges": [1, 0], "further_charges_may_be_stable": true, "transition_levels": [{"charges": "+1/0", "above_valence_band_eV": 4.26, "below_conduction_band_eV": 0.02, "kind": "shallow donor"}]}, "ground_state": {"method": "r²SCAN", "program": "our DFT code", "energy_above_hull_meV_per_atom": 101, "magnetic_order": "none"}, "notes_on_the_results": {"notes": ["VASP then ran HSE06 on two of the defect's structures and on the perfect cell, with the atoms held. Those are the states that were stable in r²SCAN or might become so, with any other spin that lay lowest in PBEsol but that neither of the two could hold, and the hybrid hasn't tested any other charge. The valence-band top is the perfect cell's highest level, moved by r²SCAN's step from its k-point to the true top, and the gap of 4.3 eV is HSE06's by our DFT code.", "As the Fermi level rises through the gap, the defect's charge goes from +1 to 0. (+1/0) is shallow: no deeper state of its electron was found, and a hydrogen-like model with a calculated band mass of 0.68 free-electron masses binds it by roughly 0.016 eV. No negative state was found to be stable in the gap (but no starting structure put a second electron into the first one's distortion).", "Counting from the valence-band top, the study from r²SCAN's energies, in the same gap, has (+1/0) at 4.11 eV. That study's energy at a charge of 0 isn't plain r²SCAN's, whose self-interaction tends to spread a carrier. The trapped electron's energy is taken from its orbital, as calculated in the same structure without that carrier. Not all of that study's levels are settled.", "At a charge of +1, it has 7 O at 2.10 to 2.63 Å, where Y had 7 O at 2.23 to 2.60 Å.", "Where Zr has a partly filled d or f shell, its levels are less sure, since its structures and spins come from semilocal functionals, and a hybrid too can misplace such a shell. At a charge of −1 the extra electrons spread widely from each of the search's usual starting structures that settled in PBEsol, whose conduction band lies too low. So four distorted starting structures were relaxed again at a k-point where that band lies 0.44 eV higher. None gave a settled structure with those electrons localised in the gap. A DX centre isn't ruled out.", "A shallow level's depth isn't the hybrid's own, since the model takes its mass and permittivity from the study in r²SCAN. HSE06 often makes so wide a gap too narrow, by a few tenths of an eV or, in the widest, by over 2 eV, so levels may lie further from one edge or both than is given, and one just inside the true gap may be missed.", "The remaining notes are on the crystal's structure and ground state.", "The crystal lies 101 meV per atom above another structure of this formula, a measured one (COD 1513300) in space group Ia-3."]}, "run_times": {"this_property": ["Our DFT code, r²SCAN single point (20 atoms, 36 k-points): 11 s on 4 vCPUs (AMD EPYC).", "Our DFT code, HSE06 single point with band energies (20 atoms, 24 k-points, bands at 2 k-points): 54 s on 16 vCPUs (AMD EPYC).", "Our DFT code, r²SCAN single point with band energies (20 atoms, 135 k-points, bands at 4 k-points): 18 s on 4 vCPUs (AMD EPYC).", "Our DFT code, r²SCAN DFPT Γ-point phonons, permittivity and Born charges with their ground state (20 atoms, 36 k-points, further k-points of its own for the field's response): 48 s on 16 vCPUs (AMD EPYC).", "pydefect, finite-size charge corrections, 18 runs: 2 to 6 s each on 4 vCPUs (AMD EPYC), summing to 48 s.", "Its runs, timed or not, include those on the perfect crystal, and the semilocal search for the defect's structures."]}}